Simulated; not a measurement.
{"formula": "Ba3As2P", "space_group": "P-62m", "property": "Seebeck coefficient against doping and temperature", "of": {"carriers": "holes"}, "method": {"name": "Boltzmann equation at a constant relaxation time, on r²SCAN's bands with spin–orbit coupling and without rVV10", "program": "The DFT code and BoltzTraP2 26.3.1", "known_error": "In our tests on 18 doped crystals with gaps under 1 eV in r²SCAN, it missed 76 measured coefficients by 24 μV/K in the median, and nine in ten by under 100."}, "notes": ["The undoped values hang on the gap, and the coefficient above all on the assumption that electrons and holes have the same relaxation time. At 300 K they hold only for a perfect crystal, since a real one's defects can outnumber so few carriers.", "Each mass is that of one parabolic band with as many holes and the same conductivity or Seebeck coefficient. Those are of the holes alone, and count the undoped crystal's own among them.", "The values without an axis are for grains of all orientations side by side.", "While one sign of carrier conducts, the coefficient depends on how the relaxation time changes with energy, and not on its length. The second set of values has scattering in proportion to the density of states, which in doped crystals missed measurements by more, nearly always falling short, and sometimes had the wrong sign.", "Doping only moves the Fermi level in the static crystal's bands, which is crude at 10²¹ per cm³. Phonon drag and polarons are left out, and whether the crystal can be so doped or so heated isn't calculated."], "caution": "Some of these results are doubtful; see the notes after them.", "structure": {"cell": {"a": 8.61, "c": 6.492}, "sites": [["Ba", "3f", 0.2983, 0, 0], ["Ba", "3g", 0.6453, 0, 0.5], ["As", "4h", "1/3", "2/3", 0.1951], ["P", "2e", 0, 0, 0.3267]], "relaxed_in": "r²SCAN+rVV10", "starting_structure": "a calculated one from the Open Quantum Materials Database"}, "values": {"net_doping_per_cm3": [1e+18, 1e+19, 1e+20, 1e+21], "seebeck_coefficient_microvolt_per_K": {"300 K": [500, 307, 152, 98], "600 K": [177, 490, 312, 171], "900 K": [-354, -136, 366, 214]}, "seebeck_coefficient_with_scattering_by_density_of_states_microvolt_per_K": {"300 K": [419, 224, 53, -62], "600 K": [-306, 334, 174, 17], "900 K": [-357, -368, 139, 80]}, "seebeck_coefficient_by_axis_microvolt_per_K": {"a": {"300 K": [490, 297, 144, 119], "600 K": [402, 501, 320, 184], "900 K": [-202, 137, 394, 227]}, "c": {"300 K": [507, 314, 156, 86], "600 K": [71, 482, 306, 161], "900 K": [-389, -228, 346, 205]}}, "conductivity_over_relaxation_time_1e18_per_ohm_m_s": {"300 K": [0.023, 0.23, 1.7, 6.8], "600 K": [0.015, 0.09, 0.83, 5.7], "900 K": [0.32, 0.19, 0.58, 4.8]}, "conductivity_over_relaxation_time_by_axis_1e18_per_ohm_m_s": {"a": {"300 K": [0.014, 0.14, 0.96, 3.8], "600 K": [0.0072, 0.053, 0.49, 3.5], "900 K": [0.088, 0.072, 0.35, 3.1]}, "c": {"300 K": [0.042, 0.4, 3.1, 13], "600 K": [0.03, 0.16, 1.5, 10], "900 K": [0.78, 0.43, 1.0, 8.3]}}, "undoped_seebeck_coefficient_microvolt_per_K": {"300 K": -659, "600 K": -479, "900 K": -363}, "undoped_seebeck_coefficient_with_scattering_by_density_of_states_microvolt_per_K": {"300 K": -905, "600 K": -518, "900 K": -350}, "undoped_seebeck_coefficient_by_axis_microvolt_per_K": {"a": {"300 K": -346, "600 K": -334, "900 K": -229}, "c": {"300 K": -761, "600 K": -517, "900 K": -393}}, "undoped_conductivity_over_relaxation_time_1e18_per_ohm_m_s": {"300 K": 2.1e-05, "600 K": 0.024, "900 K": 0.35}, "undoped_conductivity_over_relaxation_time_by_axis_1e18_per_ohm_m_s": {"a": {"300 K": 7.8e-06, "600 K": 0.0075, "900 K": 0.094}, "c": {"300 K": 4.8e-05, "600 K": 0.058, "900 K": 0.86}}, "undoped_carriers_of_each_sign_per_cm3": {"300 K": 180000000000000.0, "600 K": 2.6e+17, "900 K": 4.3e+18}, "fermi_level_below_the_valence_band_top_eV": {"300 K": [-0.09, -0.02, 0.05, 0.14], "600 K": [-0.27, -0.16, -0.04, 0.1], "900 K": [-0.38, -0.31, -0.15, 0.05]}, "conductivity_mass_in_electron_masses": {"300 K": [1.2, 1.3, 1.7, 4.1], "600 K": [3.1, 3.2, 3.4, 4.9], "900 K": [4.9, 4.9, 5.0, 5.8]}, "seebeck_mass_in_electron_masses": {"300 K": [1.1, 1.1, 1.3, 3.5], "600 K": [2.4, 2.4, 2.6, 3.7], "900 K": [3.2, 3.2, 3.3, 3.6]}, "highest_power_factor_over_relaxation_time_1e10_W_per_m_K2_s": {"300 K": 6.6, "600 K": 17, "900 K": 22}, "doping_at_that_power_factor_per_cm3": {"300 K": 1e+21, "600 K": 1e+21, "900 K": 1e+21}, "seebeck_coefficient_at_that_power_factor_microvolt_per_K": {"300 K": 98, "600 K": 171, "900 K": 214}, "with_a_coefficient_of_at_least_100_microvolt_per_K": {"highest_power_factor_over_relaxation_time_1e10_W_per_m_K2_s": {"300 K": 6.1}, "doping_at_that_power_factor_per_cm3": {"300 K": 8e+20}, "seebeck_coefficient_at_that_power_factor_microvolt_per_K": {"300 K": 100}}, "gap_of_these_bands_eV": 0.58}, "ground_state": {"method": "r²SCAN+rVV10", "program": "dft", "energy_above_hull_meV_per_atom": 9, "magnetic_order": "none"}, "notes_on_the_results": {"notes": ["The undoped crystal's own electrons and holes change the coefficient by 10 μV/K or more up to 10¹⁸ per cm³ at 600 K and up to 10²⁰ at 900 K, and the second set's often at heavier doping and lower temperature too. Those values, of which some even have their sign reversed, hang on the gap, and on giving electrons and holes the same relaxation time. r²SCAN usually makes a gap too narrow. HSE06 gives these bands a gap of 0.91 eV.", "The bands have a gap of 0.58 eV, against a gap of 0.64 eV without spin–orbit coupling.", "Within 0.3 eV of their top, the valence bands have maxima at Γ (one valley), at Γ (one valley, 0.12 eV lower), at A (one valley, 0.15 eV lower), at A (one valley, 0.17 eV lower) and further off at other points. Valleys with a barrier of under 15 meV between them count as one. Where two bands cross, the interpolation can make the crossing look like a valley.", "The sums count the calculated bands' states within 1.2 eV of the band edges, with BoltzTraP2's limit on the Fermi function's argument (fd._FD_XMAX) set to 60. For the second set, our script finds the mean squared velocity at each energy in bins of 0.005 meV, on up to eight randomly shifted k-meshes.", "BoltzTraP2 interpolated the bands from 115 k-points that symmetry leaves distinct, and misses further points near the edges by about 2 meV. As a check, the sums were repeated with those further points in the interpolation, with other random shifts. That changes the given tables of Seebeck coefficients and conductivities by 1% or less, with a coefficient's size taken as at least 86 μV/K and at most 500.", "The highest power factor is sought among the dopings of 10¹⁷ to 10²¹ per cm³ that give the coefficient the carriers' own sign, and leave the Fermi level within 0.5 eV of the gap. At 300, 600 and 900 K it is still rising at one of those limits. At 300 K its coefficient is under 100 μV/K in size, so the carriers' own conduction of heat would leave a poor thermoelectric.", "The remaining notes are on the crystal's structure and ground state.", "At its size, the gap in r²SCAN+rVV10 is typically 20 to 40% too narrow, by our tests, and can be under half the real one."]}, "run_times": {"this_property": ["r²SCAN single point, 2 runs (12 atoms): 19 s (36 k-points) and 37 s (150 k-points) on 4 vCPUs (AMD EPYC).", "r²SCAN single point with band energies (12 atoms, 80 k-points, bands at 64 k-points): 19 s on 16 vCPUs (AMD EPYC).", "r²SCAN single point with band energies, 2 runs (12 atoms, 80 k-points): 16 s (bands at 6 k-points) and 18 s (bands at 13 k-points) on 4 vCPUs (AMD EPYC).", "r²SCAN+SOC single point with band energies, 4 runs (12 atoms, 80 k-points): from 14 s (bands at 3 k-points) to 62 s (bands at 76 k-points) on 16 vCPUs (AMD EPYC), summing to 2.6 min.", "BoltzTraP2, band interpolation and Boltzmann transport, 2 runs (12 atoms, 22 bands): 28 s (115 irreducible k-points) and 33 s (151 irreducible k-points) on 4 vCPUs (Intel Xeon).", "BoltzTraP2, band interpolation and search for valleys (12 atoms, 22 bands, 115 irreducible k-points): 5 s on 4 vCPUs (Intel Xeon).", "Together these used 57 vCPU-minutes."]}}